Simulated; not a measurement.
{"formula": "RbVBr3", "space_group": "P6_3/mmc", "property": "magnetic ordering temperature, exchange couplings and magnons", "method": {"name": "r²SCAN+U+rVV10 (U = 1 eV on V) fit to collinear orders' energies, with a classical Monte Carlo", "program": "The DFT code and UppASD 6.0.2", "known_error": "On oxides and fluorides with a U it was mostly too low, and came within a quarter of the measured ordering temperature for 7 of 9 in our first test but only 1 of 11 in a second, where it gave 0.1 to 2 times the measured one, and it was far too high for a ferromagnetic iodide."}, "notes": ["These values belong to the calculated collinear order, which may well not be the real one, and another order would have others.", "The couplings are from the energies of collinear orders, with the relaxed crystal held. 10 runs were made, in cells of up to 20 atoms. The k-meshes have 18 to 36 points.", "The Curie–Weiss temperature is much rougher than an ordering temperature, and can have the wrong sign where couplings compete.", "A coupling's neighbours are the number of such pairs that an atom of its first site has, on average.", "With the same couplings, quantum spins S would have mean-field and Curie–Weiss temperatures (S + 1)/S times as large as these classical ones.", "With a U the couplings and magnons may still be too strong. Classical spins order too low, which can hide that in the temperature.", "The remaining notes are on the crystal's structure and ground state.", "In our tests on five chlorides and bromides, the gap in r²SCAN with a U was up to 1.5 eV too narrow.", "r²SCAN+U+rVV10 can choose the wrong magnetic order, or give one to a crystal that really has none."], "caution": "Some of these results are doubtful; see the notes after them.", "structure": {"cell": {"a": 7.388, "c": 6.256}, "sites": [["Rb", "2c", "1/3", "2/3", 0.25], ["V", "2a", 0, 0, 0], ["Br", "6h", 0.8343, 0.6686, 0.25]], "relaxed_in": "r²SCAN+U+rVV10 (U = 1 eV on V)", "starting_structure": "a measured one from the Crystallography Open Database"}, "values": {"neel_temperature_K": null, "mean_field_temperature_K": 400, "curie_weiss_temperature_K": -420, "model_keeps_the_order": null, "magnon_bandwidth_meV": null, "mean_spins_with_what_they_induce_μB": {"V": 3.0}, "chief_couplings": [{"pair": "V–V", "distance_Å": 3.13, "neighbours": 2, "spins": "opposed", "J_meV": -52.5}, {"pair": "V–V", "distance_Å": 6.26, "neighbours": 2, "spins": "parallel", "J_meV": -1.1}, {"pair": "V–V", "distance_Å": 7.39, "neighbours": 6, "spins": "67% opposed", "J_meV": -0.2}]}, "ground_state": {"method": "r²SCAN+U+rVV10", "program": "dft", "energy_above_hull_meV_per_atom": 0, "magnetic_order": "antiferromagnetic"}, "notes_on_the_results": {"notes": ["They are fitted to E = −Σ J e·e over pairs of unit vectors, so a positive J favours parallel spins. There are 3 couplings, out to 7.4 Å, which take in those of longer bonds. The fit misses the energies by 0.08 meV per spin, where those energies span 110 meV per spin.", "All of one atom's couplings add up to: V +103 meV. In such a sum each counts as positive where it favours this order. In the model, parallel spins lie 106 meV per spin above this order, with the structure held.", "Cooled in UppASD, the model ends in a spiral or canted state, 0.09 meV per spin below this order. That gain is 0.2% of the cooled state's energy. In that state the V–V pairs at 7.39 Å that are parallel in this order have a mean cosine of −0.50, and the V–V pairs at 7.39 Å that are opposed in this order have a mean cosine of −0.50. The gain is under twice what the fit misses its own energies by, so it doesn't show which state is really lower.", "In a classical Monte Carlo (UppASD) the cooled state orders at 32 K, against 400 K in mean field. Since that state isn't the collinear order that was calculated, only the mean-field figure, which is nearly the same for both, is given as a value. Its couplings of over a twentieth of the strongest join the spins only into chains. The Monte Carlo's figure then rests on what little holds the order together, and on the shape of the sample that was simulated, so it isn't given as a value. Whether and where the real crystal orders would also depend on quantum fluctuations and on the anisotropy, which is left out."]}, "run_times": {"this_property": ["r²SCAN+U+rVV10 single point, 8 runs (spin-polarised): from 11 s (10 atoms, 36 k-points) to 22 s (20 atoms, 18 k-points) on 4 vCPUs (AMD EPYC), summing to 2.4 min.", "r²SCAN+U+rVV10 single point, 2 runs (20 atoms, 3×3×3 k-mesh, spin-polarised): 10 s each on 16 vCPUs (AMD EPYC).", "UppASD, classical Heisenberg Monte Carlo temperature scan with the model's ground state and spin waves (4 spins and 20 couplings per cell, supercells of some thousands of spins): 36 s on 16 vCPUs (AMD EPYC).", "Together these used 25 vCPU-minutes."]}}